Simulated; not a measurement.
{"material": "WSeS on WS₂", "family": "stacked monolayers of transition-metal dichalcogenides", "design": {"first": "WS2", "second": "WSeS"}, "what": "The band offsets of one monolayer on another. The barrier for an electron is the second sheet's conduction edge less the first's, and for a hole the first's valence edge less the second's. Where a sheet's two faces are of different elements, the one named last faces the other sheet. A polar sheet's free structure may be given either way up. No sheet's stability was tested. Structures are Cartesian, in Å.", "method": "Each free sheet is relaxed in r²SCAN+rVV10 within its structure type, after a rough relaxation in PBEsol. Its band edges against the vacuum are HSE06's, with r²SCAN's shift by spin–orbit coupling. A slightly strained common cell, relaxed in r²SCAN+rVV10, adds the dipole that joining makes. It stands for a twisted or incommensurate stack, on which the spacing and binding depend. The sheets' mixing of states and screening of each other are left out, as are excitons, and an alloy is one ordered cell. All is in VASP, without spin polarisation.", "check_against_measurements": {"summary": "Five measured barriers for electrons, all between dichalcogenides of Mo, W or Pt, were missed by 0.07 eV on average, and the difference between two that share a sheet by 0.13 eV, against 0.29 for predicting no change. Three are differences of excitons' energies that neglect their binding, so are probably too small (Baranowski 2017, Catanzaro 2023, Zhao 2024), one is converted from a valence offset (Li 2021, with Goryca 2019's gaps), and the only one from tunnelling spectra was missed by 0.26 eV (Zhang 2025). No polar sheet, no sheet of Zr, Hf or Pd, and no gap or binding energy was checked.", "properties": {"barrier for electrons": {"bar": "missed, with only five measured junctions and four independent changes, where it asks for six of each (their error in a change was 0.13 eV, against 0.29 for predicting none)", "least_change_taken_as_resolved": "0.3 eV"}}, "failed": {"barrier for holes": "an error in a change of 1.12 eV, against a bar of 0.35 and 1.07 for predicting no change, mostly through three doubtful measurements among nine"}}, "caution": "Some of these results are doubtful; see the notes after them.", "first": {"name": "WS2", "formula": "WS2", "structure_type": "trigonal prisms, like MoS₂", "edges_against_the_facing_vacuum_eV": {"r2SCAN": {"valence": -5.894, "conduction": -3.929}, "HSE06": {"valence": -6.093, "conduction": -3.777}, "HSE06_with_spin_orbit_shift": {"valence": -5.878, "conduction": -3.834}}, "edges_in_this_cell's_zone": ["K", "K"], "gap_eV": 2.044, "least_direct_gap_eV": 2.044, "vacuum_rise_from_far_to_facing_side_eV": -0.0, "before_relaxing": {"symbols": ["S", "W", "S"], "cell": [[3.1702, 0.0, 0.0], [-1.5851, 2.745474, 0.0], [0.0, 0.0, 17.166287]], "positions": [[0.0, 1.830316, 7.0], [0.0, 0.0, 8.583144], [0.0, 1.830316, 10.166287]]}, "relaxed": {"symbols": ["S", "W", "S"], "cell": [[3.173337, 0.0, 0.0], [-1.586668, 2.74819, 0.0], [0.0, 0.0, 17.126216]], "positions": [[-0.0, 1.832127, 7.0], [-0.0, 0.0, 8.563108], [-0.0, 1.832127, 10.126216]]}}, "second": {"name": "WSeS", "formula": "WSeS", "structure_type": "trigonal prisms, like MoS₂", "edges_against_the_facing_vacuum_eV": {"r2SCAN": {"valence": -5.966, "conduction": -4.127}, "HSE06": {"valence": -6.168, "conduction": -3.981}, "HSE06_with_spin_orbit_shift": {"valence": -5.938, "conduction": -4.034}}, "edges_in_this_cell's_zone": ["K", "K"], "gap_eV": 1.904, "least_direct_gap_eV": 1.904, "vacuum_rise_from_far_to_facing_side_eV": 0.709, "before_relaxing": {"symbols": ["S", "W", "Se"], "cell": [[3.1702, 0.0, 0.0], [-1.5851, 2.745474, 0.0], [0.0, 0.0, 17.387262]], "positions": [[0.0, 1.830316, 7.0], [0.0, 0.0, 8.583144], [0.0, 1.830316, 10.387262]]}, "relaxed": {"symbols": ["S", "W", "Se"], "cell": [[3.237731, 0.0, 0.0], [-1.618866, 2.803957, 0.0], [0.0, 0.0, 17.230382]], "positions": [[-0.0, 1.869305, 7.0], [-0.0, 0.0, 8.529773], [-0.0, 1.869305, 10.230382]]}}, "alignment": "type II, with electrons in WSeS and holes in WS₂, 1.85 eV apart", "barriers_from_first_into_second_eV": {"electron": -0.193, "hole": 0.052}, "stack": {"principal_strains": [[0.0102, 0.0102], [-0.0099, -0.0099]], "spacing_A": 3.409, "rigid_binding_meV_per_A2": 17.81, "rise_of_second_sheet_by_the_dipole_eV": 0.008, "before_relaxing": {"symbols": ["S", "W", "S", "S", "W", "S", "S", "W", "S", "S", "W", "S", "S", "W", "S", "S", "W", "S", "S", "W", "S", "S", "W", "Se", "S", "W", "Se", "S", "W", "Se", "S", "W", "Se", "S", "W", "Se", "S", "W", "Se", "S", "W", "Se"], "cell": [[8.481472, 0.0, 0.0], [4.240736, 7.345172, 0.0], [0.0, 0.0, 23.758598]], "positions": [[8.481473, 4.896781, 7.0], [7.269834, 6.295861, 8.563108], [8.481473, 4.896781, 10.126216], [3.029098, 3.847471, 7.0], [10.298931, 5.246551, 8.563108], [3.029098, 3.847471, 10.126216], [6.058195, 2.798161, 7.0], [4.846556, 4.197241, 8.563108], [6.058195, 2.798161, 10.126216], [9.087292, 1.74885, 7.0], [7.875653, 3.147931, 8.563108], [9.087292, 1.74885, 10.126216], [3.634917, 0.69954, 7.0], [2.423278, 2.09862, 8.563108], [3.634917, 0.69954, 10.126216], [10.904751, 6.995402, 7.0], [5.452375, 1.04931, 8.563108], [10.904751, 6.995402, 10.126216], [5.452376, 5.946091, 7.0], [0.0, 0.0, 8.563108], [5.452376, 5.946091, 10.126216], [8.791472, 5.066781, 13.528216], [10.003111, 6.465861, 15.057989], [8.791472, 5.066781, 16.758598], [8.185652, 1.91885, 13.528216], [9.397292, 3.317931, 15.057989], [8.185652, 1.91885, 16.758598], [5.762375, 4.017471, 13.528216], [6.974014, 5.416551, 15.057989], [5.762375, 4.017471, 16.758598], [5.156555, 0.86954, 13.528216], [6.368195, 2.26862, 15.057989], [5.156555, 0.86954, 16.758598], [2.733277, 2.968161, 13.528216], [3.944917, 4.367241, 15.057989], [2.733277, 2.968161, 16.758598], [6.368194, 7.165402, 13.528216], [3.339097, 1.21931, 15.057989], [6.368194, 7.165402, 16.758598], [11.820569, 6.116091, 13.528216], [0.31, 0.17, 15.057989], [11.820569, 6.116091, 16.758598]]}, "relaxed": {"symbols": ["S", "W", "S", "S", "W", "S", "S", "W", "S", "S", "W", "S", "S", "W", "S", "S", "W", "S", "S", "W", "S", "S", "W", "Se", "S", "W", "Se", "S", "W", "Se", "S", "W", "Se", "S", "W", "Se", "S", "W", "Se", "S", "W", "Se"], "cell": [[8.481472, 0.0, 0.0], [4.240736, 7.345172, 0.0], [0.0, 0.0, 23.770559]], "positions": [[8.481737, 4.896814, 7.0], [7.268893, 6.296573, 8.553935], [8.479787, 4.895775, 10.101502], [3.029653, 3.847565, 7.001739], [10.299457, 5.247277, 8.553492], [3.031096, 3.85016, 10.105919], [6.058159, 2.797931, 7.001949], [4.847338, 4.197368, 8.554157], [6.058453, 2.794796, 10.108531], [9.087444, 1.748385, 7.001688], [7.875634, 3.146686, 8.553321], [9.091131, 1.74832, 10.105798], [3.634713, 0.699961, 7.002039], [2.423888, 2.099054, 8.55375], [3.634426, 0.700883, 10.10953], [10.905331, 6.995556, 7.001911], [5.452169, 1.049077, 8.553738], [10.902796, 6.997953, 10.108296], [5.452072, 5.946381, 7.001987], [9.3e-05, -0.00023, 8.554801], [5.451278, 5.944753, 10.109386], [8.793082, 5.067788, 13.521706], [10.003642, 6.466729, 15.057737], [8.791389, 5.066522, 16.770559], [8.181722, 1.91981, 13.517621], [9.397115, 3.317318, 15.057846], [8.185711, 1.918868, 16.76999], [5.761655, 4.018779, 13.515236], [6.973648, 5.417023, 15.057323], [5.762241, 4.017697, 16.769596], [5.156978, 0.870993, 13.513542], [6.367263, 2.269039, 15.057422], [5.156741, 0.869475, 16.769972], [2.732838, 2.964141, 13.516795], [3.944506, 4.366625, 15.057167], [2.732967, 2.9681, 16.769989], [6.369339, 7.166089, 13.514208], [3.339455, 1.218797, 15.057821], [6.368215, 7.165278, 16.769842], [11.821418, 6.114391, 13.516023], [0.310029, 0.169804, 15.056418], [11.820144, 6.115908, 16.769875]]}}, "notes_on_the_results": {"warnings": ["One barrier is too near zero for this method to settle the type of alignment."]}, "run_times": ["r²SCAN+rVV10 relaxation of a free sheet in VASP, on 10×10 k-points, 2 runs (3 atoms): 177 to 328 s each on 16 vCPUs (AMD EPYC, Intel Xeon).", "r²SCAN and HSE06 bands of a free sheet in VASP, on 18×18 k-points, 2 runs (3 atoms): 328 to 591 s each on 16 vCPUs (AMD EPYC).", "r²SCAN bands of a free sheet with spin–orbit coupling in VASP, on 36×36 k-points, 2 runs (3 atoms): 400 to 524 s each on 16 vCPUs (AMD EPYC).", "r²SCAN+rVV10 search for the stack's spacing in VASP, on 3×3 k-points (42 atoms): 567 s on 16 vCPUs (AMD EPYC).", "r²SCAN+rVV10 relaxation of the stack in VASP, on 3×3 k-points (42 atoms): 1,493 s on 16 vCPUs (Intel Xeon).", "r²SCAN+rVV10 energy and dipole of the stack in VASP, on 3×3 k-points (42 atoms): 831 s on 16 vCPUs (AMD EPYC).", "r²SCAN+rVV10 energy and dipole of the stack's lower sheet in VASP, on 3×3 k-points (21 atoms): 432 s on 16 vCPUs (AMD EPYC).", "r²SCAN+rVV10 energy and dipole of the stack's upper sheet in VASP, on 3×3 k-points (21 atoms): 566 s on 16 vCPUs (AMD EPYC)."]}